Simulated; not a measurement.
{"material": "amorphous SiO₂/largely crystalline HfO₂ with an oxide layer of 75% Ce and 25% Ga", "family": "dipole layers between amorphous silica and largely crystalline hafnia", "design": {"dopant": "Ce", "codopant": "Ga", "share": 25}, "added_cations_1e14_per_cm2": {"Ce": 5.44, "Ga": 1.81}, "method": "Learned potentials made this structure. NEP89 quenched the two films, and PET-MAD relaxed them, and then, with every mass set to 25 u, melted the middle of the stack at 5000 K, held it at 3200 K for 4.5 ps, cooled it to 1400 K in 9 ps and then to 100 K, and relaxed it. r²SCAN at 500 eV (PAW, Γ point, dipole correction) then relaxed it for up to 12 steps, towards 0.12 eV/Å. Atoms tagged 0 stayed where the potentials put them, and those tagged 2 moved as one body. The undoped stacks' and crystalline oxides' values were calculated beforehand in the DFT code, with the same PAW files. A threshold shift is the vacuum step of a blank, which is the same stack with a layer of HfO₂, less this stack's.", "check_against_measurements": "This method missed its check: for six elements, differences between mean shifts were 0.32 V off, where 0.25 was allowed and predicting no change gives 0.44. That supports a large change's direction, and not its size. The other quantities are unchecked. No measured shift was compared for Ce. No measured shift was compared for Ga.", "limits": "There is no silicon channel, gate metal or fixed charge, and the layer was put at the interface by hand. The potentials have no explicit long-range electrostatics. PET-MAD's energies favour large dipoles more than r²SCAN's do, so it probably exaggerates differences between layers. The slab's free faces can set its gap. The melt's height is fixed by an assumed volume for each oxide, which the added thickness mostly repeats.", "note": "This is one small glass. Its step scatters from glass to glass by 0.6 to 1.2 V, depending on the layer, so only the mean of many is a prediction. A state's shares are as the DFT code divides it among the atoms, and another division would give other shares.", "zero_of_the_shifts": "The blank only adds HfO₂ to HfO₂, which should shift nothing, yet its vacuum step lies 0.26 ± 0.05 V from that of the stack with no layer, for an unknown cause. So the zero of these shifts is unsure by about that much, and those from the blank were mostly more negative than the measured ones.", "threshold_shift_of_all_cells_V": {"mean": -0.463, "standard_error": 0.065, "cells": 123, "mean_from_the_stack_with_no_layer": -0.201}, "r2SCAN": {"vacuum_step_hafnia_less_silica_eV": -1.902, "slab_gap_eV": 0.366, "highest_filled_state_shares": {"O": 0.94, "Si": 0.04, "Hf": 0.0, "Ce": 0.02, "Ga": 0.0}, "lowest_empty_state_shares": {"O": 0.04, "Si": 0.0, "Hf": 0.0, "Ce": 0.95, "Ga": 0.0}, "threshold_shift_V": 0.533, "largest_force_left_eV_per_angstrom": 0.069, "dopants": {"Ce": {"effective_coordination_number": 5.25, "oxygen_bond_angstrom": 2.24, "share_of_its_oxygens_on_Si": 0.39, "share_of_its_oxygens_on_Hf": 0.57}, "Ga": {"effective_coordination_number": 4.06, "oxygen_bond_angstrom": 1.859, "share_of_its_oxygens_on_Si": 0.25, "share_of_its_oxygens_on_Hf": 0.5}}, "Si_O_Si_bridges": 41, "oxygens_on_one_Si": 14, "O_O_bonds": 0}, "structure_from_the_learned_potentials": {"cell_angstrom": [10.5, 10.5, 29.0], "elements": "O O Si O O O O Si Si O O Si O O O Si O O Si Si Si O O Si O O O Si O O Si Si O O O O O Si Si O O O Si Si O O Si O O Si O O O O O O O O O Si O Si Si O O O O Si Si O O Si Hf O O O Hf Hf O O O Hf O Hf O Hf Hf O O Hf Hf O O O O Hf O O O O Hf Hf O Hf Hf O O O O O O O O O Hf Hf Hf Hf O O O O O Hf O O Hf O O O O Hf O O O Hf Hf O O O Hf O O O O O Ce Ce Ga Ce O Ce O O O O O O O O Ga O Ce O O O Ce", "tags": "10001011101011000110110111110011001110110101000100010101111001010000100011221212111121222222212221121212211211221112122212211111111212221122122111111111111111111111111", "positions_angstrom": [[8.833, 4.968, 11.998], [0.514, 7.755, 7.888], [7.578, 5.099, 5.926], [5.448, 2.96, 7.28], [0.657, 1.457, 12.682], [6.96, 9.418, 5.709], [1.448, 9.529, 12.544], [10.388, 4.553, 11.991], [2.95, 0.339, 9.438], [1.35, 4.02, 5.342], [9.016, 5.112, 16.031], [0.034, 3.964, 6.326], [1.637, 1.028, 10.169], [5.721, 0.441, 12.183], [3.249, 5.728, 5.572], [6.077, 6.374, 8.18], [7.47, 6.648, 5.352], [9.752, 6.356, 9.524], [1.334, 2.102, 11.322], [3.808, 7.034, 6.336], [3.989, 3.743, 11.231], [0.869, 5.805, 11.71], [5.039, 7.69, 5.507], [0.932, 0.121, 13.59], [2.654, 7.636, 11.329], [7.675, 1.015, 10.488], [1.418, 3.744, 16.887], [7.322, 0.76, 12.057], [6.71, 7.757, 7.613], [0.316, 5.029, 7.518], [7.998, 0.217, 9.113], [2.36, 7.254, 15.582], [4.504, 6.445, 7.71], [2.979, 3.756, 7.413], [6.512, 4.134, 14.368], [3.909, 10.121, 10.519], [10.267, 10.0, 14.511], [4.164, 3.02, 8.237], [2.591, 8.411, 12.722], [10.009, 2.162, 15.56], [4.05, 3.232, 5.089], [1.961, 6.024, 9.33], [5.555, 2.891, 5.674], [4.996, 9.589, 11.629], [9.461, 0.794, 8.52], [3.743, 1.508, 8.646], [9.966, 0.881, 6.991], [8.317, 9.18, 9.459], [0.534, 10.145, 6.678], [2.902, 4.169, 5.822], [2.411, 9.718, 8.417], [6.375, 6.224, 9.738], [6.595, 4.036, 5.162], [2.796, 2.723, 11.731], [0.008, 2.388, 6.714], [7.418, 2.177, 12.868], [8.221, 10.186, 12.79], [3.426, 5.226, 11.457], [6.073, 8.521, 11.2], [0.559, 6.25, 8.528], [9.084, 4.483, 5.76], [6.079, 2.876, 13.423], [1.488, 8.949, 7.332], [4.425, 3.692, 9.68], [8.576, 0.774, 6.18], [6.12, 1.372, 5.499], [6.996, 5.216, 7.461], [7.029, 0.372, 6.435], [2.223, 6.144, 10.918], [2.605, 8.134, 6.446], [6.599, 0.377, 8.059], [6.583, 7.89, 5.989], [2.217, 2.209, 18.217], [2.971, 9.176, 20.13], [6.59, 5.618, 23.903], [1.671, 0.37, 22.097], [4.66, 3.809, 19.906], [2.782, 9.117, 22.379], [5.185, 2.0, 14.504], [9.448, 3.868, 21.898], [6.509, 7.064, 14.303], [1.843, 5.289, 18.343], [0.887, 0.671, 18.005], [9.654, 3.946, 19.799], [4.148, 2.12, 23.867], [1.934, 9.207, 18.201], [0.196, 0.366, 23.484], [4.201, 0.37, 21.903], [9.397, 2.119, 23.858], [2.785, 2.119, 22.387], [8.032, 5.617, 22.375], [9.395, 5.622, 23.854], [6.592, 9.113, 23.903], [3.171, 2.068, 20.064], [1.339, 2.118, 23.911], [5.447, 0.364, 23.488], [4.199, 3.867, 21.903], [5.477, 5.748, 20.065], [1.106, 3.551, 19.376], [6.918, 3.865, 22.096], [4.193, 7.372, 19.767], [5.446, 7.365, 23.481], [7.239, 2.4, 16.551], [5.446, 3.866, 23.489], [8.034, 2.117, 22.38], [8.384, 2.35, 20.335], [3.635, 3.988, 18.182], [1.669, 3.868, 22.097], [6.293, 3.824, 18.55], [3.312, 0.222, 18.057], [9.446, 7.366, 21.892], [6.918, 0.366, 22.093], [8.21, 5.376, 20.11], [3.673, 6.275, 15.668], [6.725, 9.266, 17.83], [0.194, 3.867, 23.486], [5.44, 7.093, 15.894], [2.782, 5.619, 22.381], [1.338, 5.62, 23.905], [9.45, 0.371, 21.896], [5.755, 0.625, 17.959], [4.196, 7.365, 21.897], [6.591, 2.114, 23.907], [4.533, 0.339, 19.753], [7.981, 9.63, 16.035], [2.964, 5.551, 20.21], [7.29, 1.917, 18.728], [7.994, 7.46, 17.928], [6.35, 5.464, 16.652], [9.069, 2.996, 18.128], [5.638, 9.132, 19.73], [0.193, 7.367, 23.478], [5.698, 1.989, 20.119], [1.665, 7.368, 22.086], [4.148, 9.115, 23.853], [8.032, 9.116, 22.373], [6.883, 5.852, 18.654], [9.269, 7.502, 15.125], [6.916, 7.367, 22.086], [1.34, 9.114, 23.903], [9.737, 6.885, 16.962], [9.398, 9.118, 23.848], [4.147, 5.62, 23.858], [2.63, 7.271, 18.442], [3.351, 2.178, 16.376], [5.443, 7.348, 18.055], [1.383, 3.014, 14.907], [9.612, 0.156, 16.742], [8.845, 3.354, 16.345], [4.074, 0.259, 15.657], [8.666, 7.569, 12.653], [5.395, 3.511, 16.33], [10.394, 5.67, 18.583], [2.16, 7.507, 13.998], [5.434, 9.114, 16.169], [0.08, 8.678, 17.608], [1.227, 6.414, 16.375], [0.256, 4.198, 13.569], [5.227, 3.457, 12.19], [0.32, 3.322, 10.99], [8.75, 8.938, 13.99], [4.039, 9.131, 12.964], [8.024, 7.38, 10.498], [2.061, 0.708, 14.623], [8.199, 0.049, 18.497], [2.594, 8.755, 16.257], [8.197, 5.839, 13.934]]}, "structure_after_r2SCAN": {"cell_angstrom": [10.5, 10.5, 29.0], "elements": "O O Si O O O O Si Si O O Si O O O Si O O Si Si Si O O Si O O O Si O O Si Si O O O O O Si Si O O O Si Si O O Si O O Si O O O O O O O O O Si O Si Si O O O O Si Si O O Si Hf O O O Hf Hf O O O Hf O Hf O Hf Hf O O Hf Hf O O O O Hf O O O O Hf Hf O Hf Hf O O O O O O O O O Hf Hf Hf Hf O O O O O Hf O O Hf O O O O Hf O O O Hf Hf O O O Hf O O O O O Ce Ce Ga Ce O Ce O O O O O O O O Ga O Ce O O O Ce", "tags": "10001011101011000110110111110011001110110101000100010101111001010000100011221212111121222222212221121212211211221112122212211111111212221122122111111111111111111111111", "positions_angstrom": [[8.885, 5.131, 11.962], [0.514, 7.755, 7.888], [7.578, 5.099, 5.926], [5.448, 2.96, 7.28], [0.71, 1.684, 12.622], [6.96, 9.418, 5.709], [1.608, 9.801, 12.416], [10.434, 4.712, 11.893], [2.948, 0.356, 9.43], [1.35, 4.02, 5.342], [9.231, 5.394, 16.095], [0.034, 3.964, 6.326], [1.668, 1.134, 10.146], [5.789, 0.513, 12.231], [3.249, 5.728, 5.572], [6.077, 6.374, 8.18], [7.47, 6.648, 5.352], [9.788, 6.329, 9.546], [1.378, 2.27, 11.237], [3.808, 7.034, 6.336], [4.034, 3.902, 11.188], [0.944, 5.952, 11.68], [5.039, 7.69, 5.507], [1.102, 0.365, 13.493], [2.661, 7.799, 11.206], [7.665, 1.016, 10.438], [1.747, 4.042, 16.674], [7.381, 0.861, 12.019], [6.71, 7.757, 7.613], [0.316, 5.029, 7.518], [7.999, 0.209, 9.077], [2.546, 7.547, 15.403], [4.504, 6.445, 7.71], [2.979, 3.756, 7.413], [6.733, 4.367, 14.221], [3.938, 10.207, 10.532], [10.485, 10.218, 14.44], [4.164, 3.02, 8.237], [2.642, 8.583, 12.594], [10.37, 2.413, 15.445], [4.05, 3.232, 5.089], [1.994, 6.051, 9.286], [5.555, 2.891, 5.674], [5.069, 9.687, 11.599], [9.461, 0.794, 8.52], [3.743, 1.508, 8.646], [9.966, 0.881, 6.991], [8.349, 9.178, 9.401], [0.534, 10.145, 6.678], [2.902, 4.169, 5.822], [2.411, 9.718, 8.417], [6.367, 6.24, 9.74], [6.595, 4.036, 5.162], [2.818, 2.911, 11.708], [0.008, 2.388, 6.714], [7.522, 2.356, 12.671], [8.329, 10.384, 12.816], [3.501, 5.398, 11.419], [6.149, 8.641, 11.138], [0.559, 6.25, 8.528], [9.084, 4.483, 5.76], [6.264, 3.109, 13.3], [1.488, 8.949, 7.332], [4.446, 3.742, 9.652], [8.576, 0.774, 6.18], [6.12, 1.372, 5.499], [6.996, 5.216, 7.461], [7.029, 0.372, 6.435], [2.277, 6.28, 10.848], [2.605, 8.134, 6.446], [6.599, 0.377, 8.059], [6.583, 7.89, 5.989], [2.529, 2.504, 18.038], [3.297, 9.493, 19.965], [6.962, 5.934, 23.733], [2.043, 0.686, 21.927], [5.009, 4.105, 19.74], [3.154, 9.433, 22.209], [5.462, 2.215, 14.437], [9.82, 4.185, 21.729], [6.809, 7.4, 14.25], [2.205, 5.598, 18.183], [1.225, 0.959, 17.829], [10.022, 4.246, 19.65], [4.519, 2.436, 23.698], [2.259, 9.497, 18.063], [0.567, 0.683, 23.314], [4.573, 0.687, 21.733], [9.768, 2.436, 23.689], [3.157, 2.436, 22.218], [8.404, 5.934, 22.205], [9.766, 5.939, 23.685], [6.963, 9.429, 23.734], [3.519, 2.364, 19.864], [1.71, 2.434, 23.741], [5.818, 0.681, 23.318], [4.57, 4.183, 21.734], [5.822, 6.053, 19.866], [1.471, 3.838, 19.187], [7.289, 4.182, 21.926], [4.554, 7.692, 19.602], [5.817, 7.681, 23.312], [7.626, 2.65, 16.413], [5.818, 4.182, 23.319], [8.405, 2.433, 22.211], [8.744, 2.654, 20.192], [3.992, 4.268, 17.992], [2.04, 4.184, 21.928], [6.653, 4.095, 18.38], [3.649, 0.481, 17.845], [9.817, 7.683, 21.722], [7.29, 0.683, 21.924], [8.545, 5.649, 19.895], [3.888, 6.617, 15.377], [7.02, 9.572, 17.67], [0.565, 4.184, 23.317], [5.634, 7.405, 15.75], [3.154, 5.936, 22.212], [1.709, 5.937, 23.735], [9.821, 0.688, 21.726], [6.076, 0.959, 17.815], [4.568, 7.682, 21.728], [6.962, 2.43, 23.738], [4.862, 0.655, 19.589], [8.231, 9.9, 15.948], [3.317, 5.855, 20.028], [7.648, 2.2, 18.616], [8.308, 7.777, 17.841], [6.514, 5.744, 16.474], [9.47, 3.206, 18.012], [5.947, 9.44, 19.582], [0.565, 7.684, 23.309], [6.045, 2.298, 19.985], [2.036, 7.684, 21.917], [4.52, 9.432, 23.684], [8.404, 9.433, 22.204], [7.212, 6.134, 18.458], [9.551, 7.751, 15.087], [7.288, 7.683, 21.916], [1.711, 9.431, 23.734], [10.041, 7.182, 16.922], [9.769, 9.435, 23.679], [4.518, 5.937, 23.689], [3.014, 7.582, 18.252], [3.638, 2.451, 16.187], [5.778, 7.683, 17.87], [1.67, 3.289, 14.707], [9.91, 0.416, 16.644], [9.235, 3.61, 16.255], [4.295, 0.507, 15.477], [8.895, 7.746, 12.605], [5.75, 3.726, 16.229], [10.78, 5.986, 18.514], [2.115, 7.715, 13.859], [5.661, 9.443, 16.011], [0.396, 8.978, 17.502], [1.508, 6.692, 16.292], [0.307, 4.368, 13.489], [5.252, 3.635, 12.177], [0.367, 3.489, 10.886], [8.958, 9.128, 13.932], [4.128, 9.179, 12.924], [8.044, 7.404, 10.458], [2.28, 0.982, 14.457], [8.507, 0.318, 18.386], [2.833, 9.05, 16.047], [8.455, 6.083, 13.916]]}, "run_times": ["melt and quench of 2 cells with the learned potential PET-MAD, 64 runs (167 atoms): 2,063 to 5,001 s each on 4 vCPUs (AMD EPYC, Intel Xeon).", "r²SCAN relaxation, 128 runs (167 atoms): 434 to 13,799 s each on 16 vCPUs (AMD EPYC, Intel Xeon).", "HSE06 single point, 4 runs (167 atoms): 563 to 1,136 s each on 16 vCPUs (AMD EPYC, Intel Xeon)."]}